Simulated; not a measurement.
{"formula": "MnNiPt6", "space_group": "P4/mmm", "property": "relaxed structure and formation energy", "method": {"name": "r²SCAN", "program": "our DFT code", "known_error": "On magnetic metals in our tests, it missed measured formation enthalpies by 0.08 eV per atom and volumes by 2% on average. Its competing phases and elements may have used any of our builds. Put on one zero, their energies agreed within 0.13 meV per atom in nine of ten, but about one magnetic run in fifty ended in another state."}, "notes": ["A learned potential took the relaxation's first steps, and DFT finished it. No distortion of lower symmetry was looked for, except any that an order of spins or orbitals brings, so the crystal may be unstable against one.", "The values with spin–orbit coupling rest on a further run, with no atom moved and the spins started along c. All the others leave it out. In our tests on six compounds, our DFT code and VASP differed by 0.01 eV per atom on average in the coupling's effect on the formation energy.", "The hull is built from a list of measured and predicted phases of these elements, in the same method. Most of those were relaxed by a learned potential and then loosely by DFT, which in a few left the potential's cell as it was.", "In our tests the cohesive energies of 22 transition metals missed by 0.4 eV per atom on average, and a compound carries its elements' errors in proportion.", "The states at the Fermi level are averaged over about 0.1 eV.", "A label such as Pt1 counts that element's sites, in the structure's order.", "The formation energy is relative to antiferromagnetic δ-Mn (lower in r²SCAN than its usual form), ferromagnetic fcc Ni and fcc Pt.", "Our list of phases has no other structure of this formula, so none was compared.", "r²SCAN can give a metal moments that are too large, or that the real one lacks, and can choose the wrong order."], "caution": "Some of these results are doubtful; see the notes after them.", "values": {"formation_energy_eV_per_atom": -0.294, "energy_above_hull_meV_per_atom": 15, "cohesive_energy_eV_per_atom": 5.54, "band_gap_eV": 0.0, "states_at_fermi_level_per_eV_per_atom": 0.91, "unenhanced_sommerfeld_coefficient_mJ_per_K2_per_mol_of_atoms": 2.13, "density_g_per_cm3": 18.21, "volume_Å3_per_atom": 14.64, "magnetic_order": "antiferromagnetic", "kind_of_order_is_decided_in_this_method": true, "net_moment_μB_per_formula_unit": 0.0, "formation_energy_with_spin_orbit_eV_per_atom": -0.278, "band_gap_with_spin_orbit_eV": 0.0, "states_at_fermi_level_with_spin_orbit_per_eV_per_atom": 0.95, "dimensions_of_bonding": 3, "is_polar": false, "nearest_neighbours_Å": {"Ni–Pt": 2.73, "Pt–Pt": 2.73, "Mn–Pt": 2.74}, "neighbours": {"Mn": "12 Pt (4 at 2.74 and 8 at 2.77 Å) [cuboctahedron]", "Ni": "12 Pt (8 at 2.73 and 4 at 2.74 Å) [cuboctahedron]", "Pt1": "4 Mn at 2.74 Å and 8 Pt at 2.77 Å [cuboctahedron]", "Pt2": "8 Pt at 2.73 Å and 4 Ni at 2.74 Å [cuboctahedron]", "Pt3": "2 Ni at 2.73 Å, 8 Pt (2 at 2.73, 4 at 2.74 and 2 at 2.77 Å) and 2 Mn at 2.77 Å [cuboctahedron]"}, "shortest_distances_of_other_pairs_Å": {"Mn–Mn": 3.88, "Ni–Ni": 3.88, "Mn–Ni": 3.89}, "lowest_mixture_of_other_formulas": [{"formula": "MnPt5", "space_group": "Cmmm", "share_of_atoms": 0.375, "formation_energy_eV_per_atom": -0.357, "structure_is_from": "Alexandria"}, {"formula": "NiPt2", "space_group": "I4/mmm", "share_of_atoms": 0.375, "formation_energy_eV_per_atom": -0.125, "structure_is_from": "Alexandria"}, {"formula": "MnPt3", "space_group": "Pm-3m", "share_of_atoms": 0.25, "formation_energy_eV_per_atom": -0.515, "structure_is_from": "the Materials Project"}], "energy_above_that_mixture_meV_per_atom": 15}, "structure": {"cell": {"a": 3.88, "c": 7.778}, "sites": [["Mn", "1a", 0, 0, 0], ["Ni", "1b", 0, 0, 0.5], ["Pt", "1c", 0.5, 0.5, 0], ["Pt", "1d", 0.5, 0.5, 0.5], ["Pt", "4i", 0, 0.5, 0.2537]], "relaxed_in": "r²SCAN", "before_relaxation": {"source": "a calculated one from the Alexandria database", "space_group": "P4/mmm", "cell": {"a": 3.901, "c": 7.84}, "sites": [["Mn", "1a", 0, 0, 0], ["Ni", "1b", 0, 0, 0.5], ["Pt", "1c", 0.5, 0.5, 0], ["Pt", "1d", 0.5, 0.5, 0.5], ["Pt", "4i", 0, 0.5, 0.2518]]}}, "notes_on_the_results": {"notes": ["The relaxed crystal is itself among the listed phases, one built by analogy with a form of FeNiPt₆.", "In its magnetic order, a distortion strains the crystal by up to 0.5% and shifts atoms by up to 0.02 Å, which is averaged out in the structure that is given."]}, "run_times": {"relaxation_and_ground_state": ["The learned potential PET-OMat, first guess at the structure, which DFT may not use (8 atoms): 10 s on 4 vCPUs (Intel Xeon).", "Our DFT code, r²SCAN single point, 7 runs (spin-polarised): from 17 s (8 atoms, 72 k-points) to 56 s (8 atoms, 810 k-points) on 4 vCPUs (AMD EPYC), summing to 3.2 min.", "Our DFT code, r²SCAN single point, 4 runs (16 atoms, spin-polarised): from 14 s (192 k-points, light settings) to 38 s (400 k-points) on 16 vCPUs (AMD EPYC), summing to 1.9 min.", "Our DFT code, r²SCAN relaxation, 4 runs (spin-polarised): from 14 s (8 atoms, 300 k-points, 4 steps) to 60 s (16 atoms, 400 k-points, 5 steps) on 16 vCPUs (AMD EPYC), summing to 2.1 min.", "Our DFT code, r²SCAN single point, 3 runs (spin-polarised, light settings): from 41 s (16 atoms, 200 k-points) to 47 s (16 atoms, 196 k-points) on 4 vCPUs (AMD EPYC), summing to 2.2 min.", "Our DFT code, r²SCAN single point, 2 runs (16 atoms, 400 k-points, spin-polarised): 5.2 to 5.7 min each on 16 vCPUs.", "Our DFT code, r²SCAN relaxation (16 atoms, 160 k-points, spin-polarised, 5 steps): 7.0 min on 16 vCPUs (AMD EPYC).", "Our DFT code, r²SCAN relaxation (16 atoms, 400 k-points, spin-polarised, 5 steps): 7.5 min on 32 vCPUs (AMD EPYC).", "Our DFT code, r²SCAN single point with band energies (16 atoms, 400 k-points, bands at 190 k-points, spin-polarised): 75 s on 16 vCPUs (AMD EPYC).", "Our DFT code, r²SCAN single point with density of states (16 atoms, 108 k-points, 864-point k-mesh for the density of states, spin-polarised): 32 s on 16 vCPUs (AMD EPYC).", "Our DFT code, r²SCAN+SOC single point with density of states (16 atoms, 108 k-points, 864-point k-mesh for the density of states): 2.7 min on 16 vCPUs (AMD EPYC).", "Together these used 11 vCPU-hours."]}}